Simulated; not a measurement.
{"formula": "Rb3K2AuBi2", "space_group": "R-3m", "property": "phonon spectrum", "method": {"name": "harmonic phonons by finite displacements in r²SCAN+rVV10", "program": "The DFT code for the forces and phonopy 4.13 for the interpolation, with our own scripts for the force constants and sums", "known_error": "In our tests of r²SCAN on insulators without moments, the highest optical frequency at Γ, without any longitudinal shift, was typically 1.3% from the measured one (91 crystals) and the entropy at 298 K 1.2% (62), with nine in ten within about 6 and 4%, but one soft polar mode was 30% too low."}, "notes": ["The force constants are from frozen waves at 4 distinct wavevectors, on a superlattice that is at least 12 Å across.", "The LO–TO splitting is from Born charges and ε∞ found by perturbation theory with r²SCAN.", "The optical frequencies at Γ are without the shift of the longitudinal modes.", "The sums over the modes are given whether or not the crystal survives to each temperature, and leave out anharmonicity and thermal expansion.", "An instability between the calculated wavevectors could be missed, as could a weak one to a uniform strain.", "The Debye temperature is that of a Debye spectrum with the same mean frequency, and can lie far from the usual one, which rests on the sound waves.", "The dispersion's lines are in the reciprocal axes of the conventional cell, and run from Γ up to the wave that doubles the primitive cell. A point with * is interpolated, which is least sure for the lowest branches, and can make a real mode imaginary. At ζ = 0 the longitudinal modes have their shift for that direction.", "Wavevectors q are in the reciprocal axes of the conventional cell.", "The vibrations are calculated without spin–orbit coupling, which can shift them with such heavy atoms.", "The remaining notes are on the crystal's structure and ground state.", "The ground state's two gaps alone don't show whether spin–orbit coupling has inverted the bands.", "Without spin–orbit coupling, the gap in r²SCAN+rVV10 of a compound of Pb, Bi or Po can be far wider than the real one, as it is in PbTe and Bi₂Te₃.", "With spin–orbit coupling a gap in r²SCAN+rVV10 is usually too narrow, unless the bands are inverted, so it needn't be nearer the real one than the gap without."], "structure": {"cell": {"a": 6.095, "c": 29.401}, "sites": [["Rb", "3a", 0, 0, 0], ["Rb", "6c", 0, 0, 0.1366], ["K", "6c", 0, 0, 0.2835], ["Au", "3b", 0, 0, 0.5], ["Bi", "6c", 0, 0, 0.407]], "relaxed_in": "r²SCAN+rVV10", "starting_structure": "a guess, made by putting other elements into another crystal's structure, and relaxing or resizing it with learned potentials"}, "values": {"has_imaginary_modes": false, "highest_frequency_cm-1": 151, "optical_frequencies_at_gamma_cm-1": [29, 29, 37, 37, 42, 56, 57, 57, 65, 65, 65, 75, 75, 88, 92, 104, 120, 120, 123, 123, 143], "highest_longitudinal_frequency_at_gamma_cm-1": 151, "frequencies_at_zone_boundary_cm-1": {"q = (0, 0, 3/2)": [11, 11, 21, 21, 35, 43, 44, 44, 53, 56, 56, 64, 64, 70, 75, 75, 80, 93, 114, 120, 120, 123, 123, 150], "q = (1/2, 0, 1/2)": [25, 31, 34, 35, 43, 43, 45, 48, 50, 54, 54, 55, 61, 66, 76, 77, 88, 90, 103, 118, 120, 125, 128, 144], "q = (0, 1/2, 1)": [28, 32, 33, 34, 40, 43, 46, 48, 53, 53, 54, 58, 60, 66, 68, 77, 91, 93, 102, 117, 120, 124, 129, 146]}, "dispersion_cm-1": {"(ζ, 0, 0)": {"ζ = 0": [0, 0, 0, 29, 29, 37, 37, 42, 56, 57, 58, 65, 65, 75, 75, 79, 88, 92, 105, 120, 123, 123, 124, 143], "ζ = 3/8*": [21, 29, 31, 37, 41, 43, 45, 48, 51, 52, 55, 56, 62, 66, 75, 76, 89, 92, 103, 118, 122, 123, 127, 144], "ζ = 3/4*": [21, 28, 31, 35, 36, 39, 41, 46, 49, 55, 55, 59, 61, 69, 76, 77, 85, 93, 105, 118, 119, 126, 126, 147], "ζ = 9/8*": [14, 20, 23, 29, 30, 40, 43, 44, 52, 56, 56, 63, 65, 69, 75, 76, 84, 93, 110, 119, 119, 124, 125, 149], "ζ = 3/2": [28, 32, 33, 34, 40, 43, 46, 48, 53, 53, 54, 58, 60, 66, 68, 77, 91, 93, 102, 117, 120, 124, 129, 146]}, "(ζ, ζ, 0)": {"ζ = 0": [0, 0, 0, 29, 29, 37, 37, 42, 56, 57, 58, 65, 65, 75, 75, 79, 88, 92, 105, 120, 123, 123, 124, 143], "ζ = 1/6*": [16, 26, 31, 37, 38, 39, 44, 46, 51, 54, 57, 57, 64, 69, 72, 78, 89, 92, 103, 119, 122, 124, 125, 144], "ζ = 1/4*": [22, 32, 37, 37, 41, 42, 47, 48, 49, 49, 53, 59, 62, 68, 71, 77, 88, 92, 103, 120, 123, 123, 126, 144], "ζ = 1/3*": [25, 31, 40, 41, 41, 42, 46, 47, 48, 49, 56, 56, 62, 69, 69, 77, 88, 91, 102, 120, 121, 125, 126, 145], "ζ = 1/2": [28, 32, 33, 34, 40, 43, 46, 48, 53, 53, 54, 58, 60, 66, 68, 77, 91, 93, 102, 117, 120, 124, 129, 146]}, "(0, 0, ζ)": {"ζ = 0": [0, 0, 0, 29, 29, 37, 37, 51, 56, 57, 57, 65, 65, 65, 75, 75, 88, 97, 105, 120, 120, 123, 123, 151], "ζ = 3/8*": [4, 4, 12, 28, 28, 39, 39, 49, 56, 57, 57, 65, 65, 66, 75, 75, 89, 94, 107, 120, 120, 123, 123, 151], "ζ = 3/4*": [7, 7, 23, 25, 25, 41, 41, 46, 55, 57, 57, 65, 65, 68, 75, 75, 87, 91, 111, 120, 120, 123, 123, 151], "ζ = 9/8*": [10, 10, 22, 22, 32, 43, 43, 44, 53, 57, 57, 64, 64, 69, 75, 75, 82, 92, 113, 120, 120, 123, 123, 150], "ζ = 3/2": [11, 11, 21, 21, 35, 43, 44, 44, 53, 56, 56, 64, 64, 70, 75, 75, 80, 93, 114, 120, 120, 123, 123, 150]}}, "density_of_states": {"bin_width_cm-1": 10, "percent_of_modes": [0, 1, 6, 11, 16, 13, 9, 8, 4, 4, 4, 6, 11, 0, 4, 0]}, "mean_frequency_cm-1": 71, "mean_frequency_by_element_cm-1": {"Rb": 59, "K": 104, "Au": 63, "Bi": 61}, "debye_temperature_of_the_mean_frequency_K": 136, "widest_gap_cm-1": 14, "branch_groups": [{"branches": 23, "range_cm-1": [0, 129], "kinetic_energy_percent": {"Rb": 39, "K": 26, "Bi": 25, "Au": 10}}, {"branches": 1, "range_cm-1": [143, 151], "kinetic_energy_percent": {"Au": 62, "Bi": 36}}], "zero_point_energy_meV_per_atom": 13.2, "vibrational_free_energy_meV_per_atom": {"50 K": 10, "100 K": -1, "200 K": -41, "298 K": -92, "600 K": -295, "1000 K": -623}, "vibrational_entropy_J_per_K_mol_atoms": {"50 K": 14.8, "100 K": 29.0, "200 K": 45.3, "298 K": 55.1, "600 K": 72.4, "1000 K": 85.1}, "isochoric_heat_capacity_J_per_K_mol_atoms": {"50 K": 17.6, "100 K": 22.5, "200 K": 24.3, "298 K": 24.6, "600 K": 24.9, "1000 K": 24.9}, "isochoric_specific_heat_at_298_K_J_per_g_K": 0.208, "mean_on_site_force_constant_N_per_m": {"Rb": 19, "K": 27, "Au": 69, "Bi": 61}, "rms_displacement_along_one_axis_at_298_K_Å": {"Rb": 0.193, "K": 0.182, "Au": 0.158, "Bi": 0.157}, "rms_displacement_along_one_axis_at_0_K_Å": {"Rb": 0.062, "K": 0.069, "Au": 0.044, "Bi": 0.043}, "rms_displacement_by_axis_at_298_K_Å": {"Rb": {"c": 0.209, "perpendicular to c": 0.185}, "K": {"c": 0.198, "perpendicular to c": 0.173}, "Au": {"c": 0.15, "perpendicular to c": 0.162}, "Bi": {"c": 0.145, "perpendicular to c": 0.163}}}, "ground_state": {"method": "r²SCAN+rVV10", "program": "dft", "energy_above_hull_meV_per_atom": 0, "magnetic_order": "none"}, "notes_on_the_results": {"notes": ["The zone's boundary is listed only where a wave doubles the cell. The softest mode there has 67% of its kinetic energy on Bi, 20% on Rb and 13% on K, and moves the atoms mostly perpendicular to c."]}, "run_times": {"this_property": ["r²SCAN+rVV10 single point (8 atoms, 200 k-points): 17 s on 4 vCPUs (Intel Xeon).", "r²SCAN+rVV10 single point, 33 runs: from 21 s (8 atoms, 200 k-points) to 88 s (16 atoms, 100 k-points) on 16 vCPUs (Intel Xeon), summing to 28 min.", "r²SCAN DFPT permittivity and Born charges with their ground state (8 atoms, 108 k-points, further k-points of its own for the field's response): 43 s on 16 vCPUs (Intel Xeon).", "phonopy, phonon spectrum and thermal properties from given force constants (8 atoms): 3 s on 4 vCPUs (AMD EPYC).", "phonopy, phonon density of states from given force constants (8 atoms): 2 s on 4 vCPUs (AMD EPYC).", "phonopy, phonon dispersion from given force constants (8 atoms): 2 s on 4 vCPUs (AMD EPYC).", "Together these used 7.8 vCPU-hours."]}}